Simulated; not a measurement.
{"formula": "In2Te2Se", "space_group": "Cc", "property": "point defect", "of": {"defect": "Co on In's site", "site": ["In", "4a", 0.046, 0.2575, 0.5094]}, "method": {"name": "HSE06 supercell at one k-point, with the atoms held where r²SCAN+rVV10 left them after a search in PBEsol, and corrected for its size", "program": "VASP 6.6.1, with our DFT code for the band gap and the permittivities, and pydefect 0.10.1 for the correction", "known_error": "Twelve levels of V to Ni in five semiconductors, none an oxide or halide, lay 0.2 eV too near the valence band on average and up to 0.75."}, "notes": ["Charges from +2 to −4 were calculated, in a supercell of 50 atoms whose images lie 12.2 Å apart. There, at one mean-value k-point, away from Γ, VASP relaxed 41 defect structures with PBEsol, and then, with r²SCAN+rVV10, the best at each charge that the defect held. A relaxation stops, often at its first step in the second functional, once it is predicted to gain under 4 meV more in the first or 8 meV in the second, and that gain is counted. One that runs out of steps may have up to 50 meV left. The size correction (after Kumagai and Oba) uses a static permittivity of 10.8 to 15.1 by axis. Of two sites it is on the one that is lowest at a charge of 0, by 0.16 eV in PBEsol. Its other charges were started only there, and on another site its levels may differ.", "Where Co has a partly filled d or f shell, its levels are less sure, since its structures and spins come from semilocal functionals, and a hybrid too can misplace such a shell.", "An electron that might trap itself beside it wasn't sought. Only the nearest neighbours are listed, so longer bonds may be left out.", "The remaining notes are on the crystal's structure and ground state.", "The gap in r²SCAN+rVV10 is typically 20 to 30% too narrow, by our tests.", "With spin–orbit coupling a gap in r²SCAN+rVV10 is usually too narrow, so it needn't be nearer the real one than the gap without."], "caution": "Some of these results are doubtful; see the notes after them.", "structure": {"cell": {"a": 7.445, "b": 12.829, "c": 7.536, "beta": 109.44}, "sites": [["In", "4a", 0, 0.0895, 0], ["In", "4a", 0.046, 0.2575, 0.5094], ["Te", "4a", 0.1494, 0.2773, 0.9034], ["Te", "4a", 0.1939, 0.076, 0.3937], ["Se", "4a", 0.1397, 0.4185, 0.3629]], "relaxed_in": "r²SCAN+rVV10", "starting_structure": "a calculated one, made by putting other elements into a structure from the Materials Project or the Crystallography Open Database and relaxing it with the learned potential PET-OMat"}, "values": {"host_band_gap_eV": 1.69, "stable_charges": [0, -1], "further_charges_may_be_stable": true, "transition_levels": [{"charges": "0/-1", "above_valence_band_eV": null, "below_conduction_band_eV": null}]}, "ground_state": {"method": "r²SCAN+rVV10", "program": "our DFT code", "energy_above_hull_meV_per_atom": 11, "magnetic_order": "none"}, "notes_on_the_results": {"notes": ["VASP then ran HSE06 on five of the defect's structures and on the perfect cell, with the atoms held. Those are the states that were stable in r²SCAN or might become so, with any other spin that lay lowest in PBEsol but that neither of the two could hold, and the hybrid hasn't tested any other charge. The valence-band top is the perfect cell's highest level, moved by r²SCAN's step from its k-point to the true top, and the gap of 1.7 eV is HSE06's by our DFT code. These values leave out spin–orbit coupling, which narrows the ground state's gap by 0.17 eV.", "As the Fermi level rises through the gap, the defect's charge goes from 0 to −1. (0/−1) isn't settled: at a charge of 0, a further hole may well be held like the one before it, but this method can't show by how much. It isn't known whether the defect can turn positive.", "Counting from the valence-band top, the study from r²SCAN+rVV10's energies, in the same gap, has (0/−1) at 0.36 eV.", "At a charge of −1, with three unpaired electrons and 92% of the atoms' spin on one Co, it has 1 Se at 2.32 Å and 3 Te at 2.61 Å, where In had 1 Se at 2.55 Å and 3 Te at 2.83 Å.", "In HSE06 some of the charge is in a band at a charge of +1, so that state is left out.", "At a charge of 0, HSE06 leaves a force of 0.9 eV/Å, net of any in the perfect cell, on an atom of a localised state that misses being stable by 0.05 eV, so that state might gain up to some tenths of an eV by relaxing.", "These further numbers aren't settled. By HSE06's own states, at +2, +1, 0, −1 and −2, (0/−1) lies 0.00 eV inside the valence band."]}, "run_times": {"this_property": ["Our DFT code, r²SCAN single point, 2 runs (10 atoms): 18 s (3×3×3 k-mesh) and 29 s (5×5×5 k-mesh) on 4 vCPUs.", "Our DFT code, r²SCAN single point with band energies, 3 runs (10 atoms): from 8 s (3×3×3 k-mesh, bands at 5 k-points) to 52 s (3×3×3 k-mesh, bands at 76 k-points) on 4 vCPUs, summing to 79 s.", "Our DFT code, HSE06 single point with band energies (10 atoms, 60 k-points, bands at 3 k-points): 2.7 min on 32 vCPUs (Intel Xeon).", "Our DFT code, r²SCAN DFPT Γ-point phonons, permittivity and Born charges with their ground state (10 atoms, 84 k-points, 135-point k-mesh for the density and further k-points of its own for the field's response): 7.0 min on 4 vCPUs (AMD EPYC).", "pydefect, finite-size charge corrections, 48 runs: 2 to 3 s each on 4 vCPUs, summing to 1.9 min.", "Its runs, timed or not, include those on the perfect crystal, and the semilocal search for the defect's structures."]}}